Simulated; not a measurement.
{"formula": "CuZn2F8", "space_group": "C2/m", "property": "magnetocrystalline anisotropy and orbital moments", "method": {"name": "r²SCAN with spin–orbit coupling, by second variation with a local stand-in for r²SCAN's exchange–correlation kernel in the spins' response", "program": "dft", "known_error": "On 20 ferromagnetic metals in our tests, given their measured structures and orders, it had the measured easy direction for 15 and the anisotropy constant within a factor of two for 10, but another order can reverse its sign."}, "notes": ["These values belong to the calculated collinear order, which may well not be the real one, and another order would have others.", "The finest k-mesh has 3,240 points, with 78 empty bands and a smearing of 0.1 eV.", "An element's sites are numbered as they come in the structure.", "The remaining notes are on the crystal's structure and ground state.", "Without a U, r²SCAN can turn an insulating oxide or halide with moments into a metal.", "r²SCAN can give a metal moments that are too large, or that the real one lacks, and can choose the wrong order."], "caution": "The crystal's structure or ground state is in some doubt; see the notes after the results.", "structure": {"cell": {"a": 8.801, "b": 6.475, "c": 4.318, "beta": 90.92}, "sites": [["Cu", "2a", 0, 0, 0], ["Zn", "4i", 0.3754, 0, 0.7455], ["F", "4i", 0.1607, 0, 0.7293], ["F", "4i", 0.4034, 0, 0.26], ["F", "8j", 0.1077, 0.203, 0.2173]], "relaxed_in": "r²SCAN", "starting_structure": "a calculated one from the Alexandria database"}, "values": {"anisotropy_constant_MJ_per_m3": null}, "ground_state": {"method": "r²SCAN", "program": "dft", "energy_above_hull_meV_per_atom": 71, "magnetic_order": "ferromagnetic", "kind_of_order_is_decided_in_this_method": false}, "notes_on_the_results": {"notes": ["None of the figures below is given as a value, since it is an oxide or a halide that comes out as a metal, which is often false and then spoils the anisotropy.", "Spin–orbit coupling is added to the collinear state by second variation. In r²SCAN the spin moments within atomic spheres are Cu 0.95, Zn −0.09, F1 0.06, F2 −0.05, F3 0.05 μB. The net spin moment gives μ₀M = 0.09 T.", "The easiest direction comes out as [3 0 −1]. Spins along b cost 0.0113 meV per magnetic atom more, and along [0.09 0 1], the hardest, 0.0869. The barrier between the first two is K = 0.0147 MJ/m³, to within about 0.0007 from the k-points and their smearing.", "Orbital moments within atomic spheres, in second variation, with the spins along [3 0 −1] and then along b, and positive where parallel to the atom's spin: Cu 0.054 and 0.053; Zn 0.004 and 0.004 μB.", "The remaining notes are on the crystal's structure and ground state.", "The magnetic order is undecided, since the lowest states are too close to rank with confidence.", "The ground state's Fermi level lies about 0.4 eV below a gap of about 0.7 eV, with 1 hole between them for every 11 atoms."]}, "run_times": {"this_property": ["r²SCAN single point with force-theorem magnetic anisotropy, 2 runs (11 atoms, 405 k-points, spin-polarised): 53 s and 2.3 min (3,240-point k-mesh for the non-self-consistent bands) on 16 vCPUs (AMD EPYC).", "pymatgen, Ewald sums of magnetic dipoles: 1 s on 4 vCPUs (AMD EPYC).", "Together these used 50 vCPU-minutes."]}}